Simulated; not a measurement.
{"formula": "K2ZnGeBr6", "space_group": "R3", "property": "band gap", "method": {"name": "HSE06, without phonons or spin–orbit coupling, but for the values that name the coupling", "program": "dft", "known_error": "In our tests on 31 oxides and halides of Zn, Cd, Ga, In, Ge, Sn or Sb, HSE06's gap was nearly always narrower than the measured one, by 0.55 eV on average."}, "notes": ["HSE06's band edges were sought on its k-mesh, at points where the ground state's bands lie at or near their edges, and where its own levels pointed to a narrower gap. So a place that symmetry doesn't fix is usually taken from those bands, and is only rough.", "Coordinates of k are in the reciprocal axes of the conventional cell."], "caution": "The crystal's structure or ground state is in some doubt; see the notes after the results.", "values": {"band_gap_eV": 3.53, "gap_type": "indirect", "valence_top_at": "near k = (0.42, −0.25, 1.44)", "conduction_bottom_at": "zone-boundary point k = (0, 0, 1.5)", "least_direct_gap_eV": 3.59, "least_direct_gap_at": "zone-boundary point k = (0, 0, 1.5)", "band_gap_with_spin_orbit_eV": 3.51}, "structure": {"cell": {"a": 7.551, "c": 20.482}, "sites": [["K", "3a", 0, 0, 0], ["K", "3a", 0, 0, 0.4882], ["Zn", "3a", 0, 0, 0.2316], ["Ge", "3a", 0, 0, 0.765], ["Br", "9b", 0.0697, 0.3325, 0.8807], ["Br", "9b", 0.0908, 0.7497, 0.3708]], "relaxed_in": "r²SCAN+rVV10", "starting_structure": "a calculated one from the Alexandria database"}, "ground_state": {"method": "r²SCAN+rVV10", "program": "dft", "energy_above_hull_meV_per_atom": 60, "band_gap_eV": 2.99, "magnetic_order": "none"}, "notes_on_the_results": {"notes": ["The gap with spin–orbit coupling is HSE06's, less the 0.02 eV that the coupling takes from the gap in r²SCAN on this structure.", "The remaining notes are on the crystal's structure and ground state.", "The crystal's relaxation moved far from the starting structure."]}, "run_times": {"this_property": ["HSE06 single point with band energies (10 atoms, 3×3×3 k-mesh, bands at 6 k-points): 54 s on 16 vCPUs (Intel Xeon).", "r²SCAN single point, 2 runs (10 atoms): 10 s (3×3×3 k-mesh) and 23 s (5×5×5 k-mesh) on 4 vCPUs (Intel Xeon).", "r²SCAN single point with band energies, 3 runs (10 atoms, 3×3×3 k-mesh): from 18 s (bands at 15 k-points) to 34 s (bands at 52 k-points) on 4 vCPUs (Intel Xeon), summing to 73 s.", "r²SCAN+SOC single point with band energies (10 atoms, 3×3×3 k-mesh, with a search for the band edges over many further k-points): 29 s on 16 vCPUs (Intel Xeon).", "Together these used 29 vCPU-minutes.", "Of these, the runs added for a study of the band edges with spin–orbit coupling (methods run: r²SCAN, r²SCAN+SOC) used 15 vCPU-minutes.", "A calculation may also rest on runs that weren't added for it."]}}